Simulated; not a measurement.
{"formula": "NaCu2(SeO4)2(OH)2", "space_group": "C2/m", "property": "electric field gradients and quadrupole couplings", "method": {"name": "r²SCAN", "program": "dft", "known_error": "In our tests on 74 crystals, none a known magnet or with a U, 83 quadrupole couplings lay typically 10% from the measured ones, but small ones can be far off, and in four salts with nearly degenerate d orbitals Fe's Mössbauer splittings were mostly 1.6 to 3 times too large."}, "notes": ["The gradients are for atoms at rest. Vzz is the tensor's principal value of largest size. A coupling is the size of eQVzz/h, for the isotope's tabulated quadrupole moment Q (Stone, IAEA, INDC(NDS)-0833, 2021). A site's number counts its element's sites in the structure's order.", "Our tests had no ²H. Where water or a CH₃, NH₃ or NH₄ group turns, a measured coupling is an average, and can be far smaller.", "The remaining notes are on the crystal's structure and ground state.", "r²SCAN can choose the wrong magnetic order, or give one to a crystal that really has none."], "caution": "Some of these results are doubtful; see the notes after them.", "structure": {"cell": {"a": 9.378, "b": 6.237, "c": 7.801, "beta": 121.89}, "sites": [["Na", "2a", 0, 0, 0], ["Cu", "4f", 0.25, 0.25, 0.5], ["H", "4i", 0.2112, 0, 0.698], ["Se", "4i", 0.4151, 0, 0.1946], ["O", "4i", 0.1718, 0, 0.5538], ["O", "4i", 0.2759, 0, 0.9558], ["O", "4i", 0.3194, 0, 0.3201], ["O", "8j", 0.0364, 0.2813, 0.2493]], "relaxed_in": "r²SCAN", "starting_structure": "a calculated one from the Materials Project"}, "values": {"sites": {"Na": {"Vzz_1e21_V_per_m2": 0.5, "asymmetry": 0.92, "isotope": "23Na", "quadrupole_coupling_size_MHz": 1.25, "highest_NQR_line_MHz": 0.71}, "Cu": {"Vzz_1e21_V_per_m2": -17.5, "asymmetry": 0.1, "Vzz_axis": "at 89° to its shortest bond (to O)", "isotope": "63Cu", "quadrupole_coupling_size_MHz": 92.9, "highest_NQR_line_MHz": 46.5}, "H": {"Vzz_1e21_V_per_m2": 3.46, "asymmetry": 0.1, "isotope": "2H", "quadrupole_coupling_size_MHz": 0.239, "highest_NQR_line_MHz": 0.185}, "Se": {"Vzz_1e21_V_per_m2": 6.05, "asymmetry": 0.59}, "O1": {"Vzz_1e21_V_per_m2": -12.2, "asymmetry": 0.35, "isotope": "17O", "quadrupole_coupling_size_MHz": 7.55, "highest_NQR_line_MHz": 2.22}, "O2": {"Vzz_1e21_V_per_m2": 17.8, "asymmetry": 0.09, "isotope": "17O", "quadrupole_coupling_size_MHz": 11.0, "highest_NQR_line_MHz": 3.3}, "O3": {"Vzz_1e21_V_per_m2": 18.0, "asymmetry": 0.11, "isotope": "17O", "quadrupole_coupling_size_MHz": 11.2, "highest_NQR_line_MHz": 3.34}, "O4": {"Vzz_1e21_V_per_m2": 17.3, "asymmetry": 0.42, "isotope": "17O", "quadrupole_coupling_size_MHz": 10.7, "highest_NQR_line_MHz": 3.12}}}, "ground_state": {"method": "r²SCAN", "program": "dft", "energy_above_hull_meV_per_atom": 26, "magnetic_order": "ferromagnetic", "kind_of_order_is_decided_in_this_method": false}, "notes_on_the_results": {"notes": ["Among the atoms of Cu, Vzz lies along 2 different directions.", "By Löwdin's projections, Cu's d orbitals hold 9.14 electrons, and dxy + dx²−y² − (dxz + dyz)/2 − dz² is −0.73, with z along the axis of Vzz. These counts move charge from anions to cations, so they compare only between sites with like neighbours, and to about 0.03 electron. A positive imbalance makes Vzz more positive, but uneven p orbitals, which aren't counted, often outweigh it.", "The gradients are those of the magnetic state, whose order, uneven filling of the orbitals or slight distortion can give a site a gradient or an asymmetry that the structure's symmetry forbids. Where it makes a site's atoms differ, the largest is given. Vzz runs from −17.5 to −12.4 at Cu and from +16.3 to +17.3 at O4. An NQR line leaves out the hyperfine field of that order, which would split it.", "Where the asymmetry is near 1, Vzz's sign and axis say little.", "The remaining notes are on the crystal's structure and ground state.", "The magnetic order is undecided, since an order that lay near or below parallel spins in rougher runs has no final run on this structure.", "A distortion to a lower symmetry strains the crystal by up to 1.2% and shifts atoms by up to 0.06 Å, which is averaged out in the structure that is given.", "Without a U, the gap in r²SCAN of a compound with moments on an open d shell can be several times too narrow."]}, "run_times": {"this_property": ["r²SCAN single point with electric field gradients (34 atoms, 288 k-points, spin-polarised): 5.6 min on 16 vCPUs (Intel Xeon).", "r²SCAN single point (34 atoms, 288 k-points, spin-polarised): 5.0 min on 16 vCPUs (Intel Xeon).", "Together these used 2.8 vCPU-hours."]}}